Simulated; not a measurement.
{"formula": "LiMnVF6", "space_group": "P4_2nm", "property": "refractive index and optical absorption", "method": {"name": "r²SCAN+U by independent particles, moved to HSE06's gap, without excitons, local fields, phonons or spin–orbit coupling", "program": "dft", "known_error": "We have no test on magnets, and in our tests on 54 other crystals with direct gaps over 1.2 eV, it missed the refractive index measured below the gap by 3% on average."}, "notes": ["In a magnet one shift for all transitions is crude, and those within an ion's own shell, which colour many such crystals, are missing.", "The onsets share the error of HSE06's gap. In our tests on 44 magnetic insulators of 3d metals, HSE06 missed the measured gap, mostly an edge of absorption, by 0.7 eV on average, and was usually too wide.", "The remaining notes are on the crystal's structure and ground state.", "A real form can lie above another if it is made at high pressure or temperature. DFT can also misrank two forms, as r²SCAN puts rutile above anatase, and hcp Co above bcc.", "In our tests on five chlorides and bromides, the gap in r²SCAN with a U was up to 1.5 eV too narrow. We have tested no fluoride, whose gap may be several eV too narrow.", "r²SCAN+U can choose the wrong magnetic order, or give one to a crystal that really has none."], "structure": {"cell": {"a": 4.722, "c": 9.403}, "sites": [["Li", "2a", 0, 0, 0], ["Mn", "2a", 0, 0, 0.334], ["V", "2a", 0, 0, 0.6678], ["F", "4c", 0.1885, 0.1885, 0.8274], ["F", "4c", 0.1965, 0.1965, 0.5129], ["F", "4c", 0.2108, 0.2108, 0.165]], "relaxed_in": "r²SCAN+U (U = 1.7 eV on Mn and 1 eV on V)", "starting_structure": "a measured one from the Crystallography Open Database"}, "values": {"refractive_index_at_long_wavelengths": 1.51, "electronic_permittivity": 2.28, "refractive_index_at_589_nm": 1.52, "refractive_index_at_589_nm_by_polarisation": {"across c": 1.51, "along c": 1.53}, "birefringence_at_long_wavelengths": 0.019, "birefringence_at_589_nm": 0.019, "abbe_number": 63, "onset_of_direct_absorption_at_1_per_μm_eV": 4.17, "onset_above_band_gap_eV": 0.58, "onset_of_direct_absorption_at_10_per_μm_eV": 6.54, "direct_absorption_at_589_nm_per_μm": 0, "efficiency_of_an_ideal_solar_cell_0.5_μm_thick_by_direct_absorption_percent": 0.1}, "ground_state": {"method": "r²SCAN+U", "program": "dft", "energy_above_hull_meV_per_atom": 8, "magnetic_order": "antiferromagnetic"}, "notes_on_the_results": {"notes": ["Every transition is moved up by 1.70 eV, which makes the least direct gap 3.59 eV, as in HSE06. That is also its band gap.", "The transition across r²SCAN+U's least direct gap, at Γ, is forbidden or nearly so: its Kane energy 2|p|²/m is under 0.01 eV. No transition at that point up to 3.0 eV higher has a mean Kane energy of 1 eV.", "Direct absorption that is under 1 per μm, but can still matter in a thick piece, begins at the least direct gap of 3.59 eV.", "Up to 11 eV, the mean ε₂, smoothed, has peaks of 0.52 at 6.6 eV, 1.4 at 7.4 eV, 0.83 at 8.6 eV and 3.1 at 10.7 eV.", "The remaining notes are on the crystal's structure and ground state.", "The crystal lies 8 meV per atom above another structure of this formula, a measured one (COD 4030184) in space group P321."]}, "run_times": {"this_property": ["HSE06 single point with band energies (18 atoms, 75 k-points, bands at 3 k-points, spin-polarised): 3.8 min on 16 vCPUs (Intel Xeon).", "r²SCAN+U single point with independent-particle optics, 2 runs (18 atoms, 192 k-points, spin-polarised): 71 s (1 k-point for the optics, 45 empty bands) and 14 min (69 empty bands) on 16 vCPUs (Intel Xeon).", "Together these used 5.2 vCPU-hours."]}}